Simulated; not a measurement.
{"formula": "CsAmW2O8", "space_group": "C2/c", "property": "refractive index and optical absorption", "method": {"name": "r²SCAN by independent particles, moved to HSE06's gap, without excitons, local fields, phonons or spin–orbit coupling", "program": "dft", "known_error": "In our test on PbTe, whose gap spin–orbit coupling nearly closes, this method falsely made it a solar cell of 28% efficiency."}, "notes": ["Spin–orbit coupling, which is left out, splits a partly filled f shell, and may change the gap and this spectrum markedly.", "The onsets share the error of HSE06's gap. We have no test on such magnets, and in our tests on four magnetic dioxides of actinides HSE06 missed the measured gap by 0.3 eV on average.", "The remaining notes are on the crystal's structure and ground state.", "Rough estimates, from structures that learned potentials relaxed, put some other structures of this formula higher, and DFT didn't calculate them.", "Nearly all the compounds of Am from which the hull is built are copies of like elements' compounds, so a missing competing phase is likelier than usual.", "A partly filled 5f shell has several states in r²SCAN, and a calculation can end in one that is up to 0.1 eV per atom above the lowest, with another gap and another ranking of the magnetic orders. In our tests against measurement, r²SCAN bound trivalent americium too weakly, by about 0.8 eV for each Am atom, and tetravalent by 0.4. So it can make americium divalent where it really isn't.", "The ground state's moments on americium are the spins alone, without the orbital moments that spin–orbit coupling brings. In trivalent americium, the usual kind, the orbital moment cancels the spin, so americium may really have no moment.", "r²SCAN puts the filled 5f levels of americium too high and the empty ones too low, so the real gap may be much wider than r²SCAN's, as it was by 1.5 to 2 eV in our tests of three dioxides.", "The ground state's band edges weren't searched for again with spin–orbit coupling, so its gap with that may be too wide. The ground state's two gaps alone don't show whether spin–orbit coupling has inverted the bands.", "With spin–orbit coupling a gap in r²SCAN is usually too narrow, unless the bands are inverted, so it needn't be nearer the real one than the gap without.", "r²SCAN can choose the wrong magnetic order, or give one to a crystal that really has none."], "caution": "Some of these results are doubtful; see the notes after them.", "structure": {"cell": {"a": 10.877, "b": 10.79, "c": 7.678, "beta": 130.34}, "sites": [["Cs", "4e", 0, 0.1964, 0.25], ["Am", "4e", 0, 0.7733, 0.25], ["W", "8f", 0.191, 0.4975, 0.7267], ["O", "8f", 0.0231, 0.3953, 0.9709], ["O", "8f", 0.1373, 0.0775, 0.7026], ["O", "8f", 0.1842, 0.4348, 0.4311], ["O", "8f", 0.2286, 0.1547, 0.1382]], "relaxed_in": "r²SCAN", "starting_structure": "a guess, made by putting other elements into another crystal's structure, with its cell estimated from like compounds, by learned potentials and a fit to DFT's volumes"}, "values": {"refractive_index_at_long_wavelengths": 2.02, "electronic_permittivity": 4.08, "refractive_index_at_589_nm": 2.06, "refractive_index_at_589_nm_by_polarisation": {"nearly perpendicular to the ab plane": 2.03, "at 5° from a": 2.06, "along b": 2.08}, "birefringence_at_long_wavelengths": 0.052, "birefringence_at_589_nm": 0.056, "abbe_number": 35, "onset_of_direct_absorption_at_1_per_μm_eV": 3.4, "onset_above_band_gap_eV": 0.07, "onset_of_direct_absorption_at_10_per_μm_eV": 5.41, "direct_absorption_at_589_nm_per_μm": 0, "efficiency_of_an_ideal_solar_cell_0.5_μm_thick_by_direct_absorption_percent": 1.4}, "ground_state": {"method": "r²SCAN", "program": "dft", "energy_above_hull_meV_per_atom": 0, "magnetic_order": "ferromagnetic", "kind_of_order_is_decided_in_this_method": false}, "notes_on_the_results": {"notes": ["Spin–orbit coupling takes much of r²SCAN's gap, so this spectrum, which lacks it, may be far from the real one.", "Every transition is moved up by 2.69 eV, which makes the least direct gap 3.39 eV, as in HSE06. The band gap in HSE06 is 3.33 eV, and without phonons nothing is absorbed between the two. The calculated cell, of 48 atoms, is nearly 2 copies of a smaller one, whose bands it folds together, so the least direct gap here may be an indirect gap of that smaller cell.", "The transition across r²SCAN's least direct gap is forbidden or nearly so: its Kane energy 2|p|²/m is under 0.01 eV. No transition at that point up to 3.0 eV higher has a mean Kane energy of 1 eV.", "The polarisations' onsets lie close together: their spread, from where one reaches 1 per μm to where all do, is 0.04 eV.", "Up to 10 eV, the mean ε₂, smoothed by 0.1 eV, has peaks of 0.46 at 3.5 eV, 0.26 at 4.0 eV, 1.6 at 5.9 eV and 7.4 at 8.1 eV.", "The shift exceeds the gap that it corrects, so the strength of the absorption near the edge is uncertain. Where that absorption is strong, the index is uncertain too, even at long wavelengths. In a magnet one shift for all transitions is crude, and those within an ion's own shell, which colour many such crystals, are missing. Its magnetic order, with its orbitals, has less symmetry than the given structure, and so adds to any difference between polarisations. Domains, or warmth, would average that part out. With Am, spin–orbit coupling could lower the edge by anything from almost nothing to about 1.2 eV, and no value from this spectrum is corrected for that. If p, d or f levels of Am and W form a band edge, spin–orbit coupling mixes them, which can brighten a weak or forbidden transition, though not one that parity forbids. r²SCAN misplaces the f levels of Am, so the transitions from or to them are unreliable.", "The remaining notes are on the crystal's structure and ground state.", "The magnetic order is undecided, since the lowest states are too close to rank with confidence.", "A distortion to a lower symmetry shifts atoms by up to 0.07 Å, which is averaged out in the structure that is given."]}, "run_times": {"this_property": ["HSE06 single point with band energies, 2 runs (48 atoms, 12 k-points, bands at 7 k-points, spin-polarised): 25 to 43 min each on 32 vCPUs (Intel Xeon).", "PBEsol+U single point, 2 runs (48 atoms, 4 k-points, spin-polarised): 88 s to 5.1 min each on 4 vCPUs (Intel Xeon).", "PBEsol+U search for the lowest filling of the orbitals (48 atoms, 4 k-points, spin-polarised, light settings): 3.3 min on 16 vCPUs (Intel Xeon).", "r²SCAN single point with independent-particle optics, 2 runs (48 atoms, 75 k-points, spin-polarised): 12 min (1 k-point for the optics, 150 empty bands) and 82 min (233 empty bands, k·p interpolation between the k-points) on 16 vCPUs (Intel Xeon).", "Together these used 63 vCPU-hours."]}}